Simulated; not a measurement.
{"step": "AlH2(N(CH3)3)* → AlH(N(CH3)3)* + H*", "face": "Al₃Ta(110)", "about": "Part of a network of reactions for the thermal atomic layer deposition of Al3Ta on itself. The slab was cut from the crystal at rev-vdW-DF2's lattice (a = 3.846, c = 8.550 Å), and is 8.1 Å thick, with its lowest 57% of atoms held and Al outermost. In rev-vdW-DF2 it had the lowest surface energy of 23 endings of 9 low-index faces that aren't polar, each in its smallest cell, at chemical potentials midway between those of the film's equilibria with its two neighbouring solids. In rev-vdW-DF2's tests of this slab with Cl, CO and an adatom, a finer k-mesh than the energies' moved an energy of adsorption by up to 0.01 eV (0.7%), a wider cell (where the site was the same) by 0.01 eV (0.6%), and more held layers by 0.04 eV (2.3%), where the percentages are of those energies' mean size.", "method": "Plane-wave PAW DFT in our DFT code. rev-vdW-DF2 made the structures and vibrations, from starts that learned potentials proposed, and r²SCAN+rVV10, optB88-vdW and RPBE are single points on those structures. optB88-vdW is close kin to rev-vdW-DF2, so their agreement shows little, and RPBE has no dispersion, so it binds large fragments too weakly. A star marks what is adsorbed. Each fragment is alone in its cell on a clean face, where a film that grows is crowded and rough. Energies are electronic, with no zero-point energy unless they say so. The slab is Al66Ta18, with its lowest 48 atoms held, in a cell of 1.40 nm² by 27.5 Å, with a dipole correction. Its k-mesh is 2×2 shifted for structures and 3×3 for energies, which are extrapolated from a Gaussian smearing of 0.2 eV. Each energy had a search for lower electronic states. rev-vdW-DF2's also tested for a magnet, and the other methods have spin only where it found one. Wavenumbers are with the slab held still, so by the reduced mass the stretch of a bond to one of its atoms is too low, by up to about half where that atom is much the lighter. Reactants and products are each at their lowest found, and apart, from runs that aren't among those timed here. Atoms count as bonded within 1.22 times the sum of their covalent radii plus 0.1 Å, and hollows of different stacking aren't told apart.", "search": "The learned potential PET-MAD began 18 scans and 40 guesses with the bonds half made, and refined the lowest, which it also tried at 24 other places. Another learned potential climbed from 32 copies of the lowest tops. DFT tried 4 of the lowest paths, and a lower one may exist. Moves between sites and conformers are taken to be faster than the step. One calculator jumped between all these structures, which is the likely cause of any warning on its trajectory's energy.", "known_errors": ["Against 15 barriers of small molecules on Ru, Rh, Ir and NiAl, derived from measurements (three are those of functionals that match molecular beams, one of them RPBE), the mean absolute error was 0.41 eV (46% of the mean size) in rev-vdW-DF2, 0.50 (55%) in r²SCAN+rVV10, 0.35 (39%) in optB88-vdW and 0.16 (18%) in RPBE. On average rev-vdW-DF2 put the 7 from the gas 0.56 eV (77%) too low, the 5 splittings on the surface 0.29 eV (31%) too low and the 3 recombinations 0.28 eV (22%) too high. In rev-vdW-DF2, 29 differences between them of over 0.2 eV (0.87 on average) were 58% off, and 86% had the right sign. So rev-vdW-DF2 missed our pass mark (0.2 eV and 25%, with differences under 50% off and 85% right in sign). RPBE met it. Trends between faces are barely tested. No measured case had a halogen, a precursor or a large ligand, or was on Mo or a silicide.", "In all 26 whole reactions that were checked against tabulated enthalpies (of metal halides, carbonyls and RuO₄), all four methods put the way from the gaseous precursor to the film too far uphill, by a mean 1.6 to 1.9 eV a molecule (47% to 57% of the mean size). Their spread doesn't show this error, and how it's shared among the steps is unknown.", "A random 162 steps were searched again on PET-MAD alone, about three times as hard and from another seed. In rev-vdW-DF2 its top was over 0.1 eV lower (about 14% of a typical barrier) in 24, and that much higher in 11. Only 10 of the lower ones were converged saddles that lead to the products, and those were at most 0.5 eV lower.", "As a test of the program alone, VASP made r²SCAN+rVV10 single points on the same structures for 1099 steps of smaller fragments without spin. Its barriers differed from our DFT code's by a mean 0.004 eV (0.6% of their mean size), and by at most 0.03."], "outcome": "The top is a saddle that was converged on DFT's forces, with a negative curvature along its mode. DFT relaxations from its two sides gave the structures before and after it. Those could stop at 0.05 eV/Å, so either may be a shelf and no true minimum. The saddle's mode hardly changes the reacting Al–H distance, so it's mainly another motion, such as a turn, a slide or an approach to the slab.", "top_above_the_reactants_eV": {"rev-vdW-DF2": 0.46, "r²SCAN+rVV10": 0.55, "optB88-vdW": 0.47, "RPBE": 0.48, "range": "0.09 eV, 18% of their mean size (0.09 eV without RPBE)"}, "reaction_energy_eV": {"rev-vdW-DF2": 0.62, "r²SCAN+rVV10": 0.71, "optB88-vdW": 0.64, "RPBE": 0.61, "range": "0.10 eV, 16% of their mean size (0.09 eV without RPBE)", "signs": "agree"}, "rates": {"about": "By transition-state theory, at kT/h over the highest in free energy of the top and the two sides, with no tunnelling, diffusion or count of equivalent paths. Where two fragments meet, a constant is per site, and is to be multiplied by both coverages. The adsorbate's atoms vibrate harmonically on a rigid slab, with imaginary modes and those under 50 cm⁻¹ raised to that, which understates the entropy of what is loosely bound.", "°C": [200, 300, 400], "forward": {"rev-vdW-DF2_zero_point_change_to_the_top_eV": -0.05, "rev-vdW-DF2_prefactor_over_the_top_at_300_°C_per_s": "9.3e+12", "log10_rate_constant_per_s": {"rev-vdW-DF2": [6.9, 8.1, 9.0], "r²SCAN+rVV10": [6.0, 7.4, 8.3], "optB88-vdW": [6.8, 8.0, 8.9], "RPBE": [7.1, 8.3, 9.1], "range": [1.1, 0.9, 0.8], "range_without_RPBE": [0.9, 0.7, 0.7]}}, "backward": "In every method its free energy only falls, so it's at the theory's ceiling of kT/h, about 1e13 per s."}, "in_rev-vdW-DF2": {"apart": {"AlH2(N(CH3)3)*": "Al to 2 Al and 1 Ta; H to 1 Al (×2)", "AlH(N(CH3)3)*": "Al to 4 Al and 1 Ta; H to 1 Al", "H*": "H to 2 Al"}, "along_the_path": {"before": {"eV_against_the_top_on_the_structures_mesh": -0.43, "parting_Al1–H16_Å": 1.76, "bonded": "Al to 2 Al and 1 Ta; H to 1 Al (×2)"}, "top": {"eV_against_the_top_on_the_structures_mesh": 0.0, "parting_Al1–H16_Å": 2.81, "bonded": "Al to 3 Al and 1 Ta; H to 1 Al (×2)"}, "after": {"eV_against_the_top_on_the_structures_mesh": -0.02, "parting_Al1–H16_Å": 2.87, "bonded": "Al to 4 Al and 1 Ta; H to 1 Al; H to 2 Al"}}, "at_the_top": {"bonds_to_the_slab_Å": {"Al1–Al(s)": [2.59, 2.65, 3.12], "Al1–Ta(s)": [2.67], "H15–Al(s)": [1.89], "H16–Al(s)": [1.69]}, "own_bonds_Å": {"Al1–N6": 2.11, "C2–N6": 1.49, "N6–C7": 1.49, "N6–C11": 1.49, "Al1–H15": 1.73}, "bader_charge_e": -0.73, "bader_charges_e": {"Al1": 0.95, "C2": 0.28, "N6": -1.13, "C7": 0.28, "C11": 0.27}, "work_function_eV": {"clean": 4.01, "with_it": 3.04}, "d_band_centre_of_the_bonded_atoms_when_clean_eV": 0.47, "largest_move_of_a_slab_atom_Å": 0.22, "wavenumbers_cm-1": "167i 51 56 74 127 148 188 233 244 284 303 309 343 413 414 494 550 659 796 917 972 976 1032 1078 1083 1209 1219 1224 1325 1385 1388 1418 1419 1428 1430 1442 1445 1453 1458 2909 2917 2925 2983 3004 3017 3022 3036 3051", "structure_Å": "Al1 0.00 0.00 1.29; C2 -0.67 -1.41 3.76; H3 0.42 -1.57 3.83; H4 -1.12 -1.47 4.77; H5 -1.09 -2.20 3.12; N6 -0.95 -0.08 3.17; C7 -0.40 0.97 4.06; H8 -0.61 1.96 3.63; H9 -0.86 0.89 5.06; H10 0.69 0.85 4.15; C11 -2.42 0.10 3.07; H12 -2.88 -0.02 4.07; H13 -2.84 -0.66 2.39; H14 -2.65 1.10 2.68; H15 1.07 1.29 1.73; H16 -1.00 2.62 1.45; Ta(s) -0.60 0.12 -1.31; Al(s) 0.84 -2.18 0.17; Al(s) 0.79 2.24 0.12; Al(s) -1.93 -2.06 -0.05; Al(s) -1.96 2.28 0.10"}}, "notes": ["In rev-vdW-DF2, r²SCAN+rVV10, optB88-vdW, RPBE the top lies below the reactants or the products, so the barrier is only the rise to the higher of those."], "run_times": ["a search for a fragment's poses with the learned potential PET-MAD (100 atoms): 630 s on 16 vCPUs (AMD EPYC).", "a search for a step's saddles with the learned potential PET-MAD (100 atoms): 675 s on 16 vCPUs (AMD EPYC).", "rev-vdW-DF2 search for a saddle and its ends in our DFT code, with the learned potential PET-MAD choosing the steps (100 atoms): 808 s on 16 vCPUs (AMD EPYC).", "rev-vdW-DF2 relaxation of a slab in our DFT code (84 atoms): 35 s on 16 vCPUs (AMD EPYC).", "rev-vdW-DF2 single point on a slab in our DFT code, with a search for lower electronic states, 3 runs (84 to 100 atoms): 17 to 263 s each on 16 vCPUs (AMD EPYC).", "r²SCAN+rVV10 single point on a slab in our DFT code, with a search for lower electronic states, 2 runs (84 to 100 atoms): 101 to 155 s each on 16 vCPUs (AMD EPYC).", "optB88-vdW single point on a slab in our DFT code, with a search for lower electronic states, 2 runs (84 to 100 atoms): 38 to 116 s each on 16 vCPUs (AMD EPYC, Intel Xeon).", "RPBE single point on a slab in our DFT code, with a search for lower electronic states, 2 runs (84 to 100 atoms): 43 to 164 s each on 16 vCPUs (AMD EPYC, Intel Xeon).", "searches for saddles and their ends with a learned potential, and not DFT (100 atoms): 33 s on one shared H100.", "rev-vdW-DF2 force constants of an adsorbate by finite differences in our DFT code, 3 runs (100 atoms): 450 to 1,041 s each on 16 vCPUs (AMD EPYC, Intel Xeon)."]}